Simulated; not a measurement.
{"fragment": "CF4", "formula": "CF4", "face": "Ru(0001)", "about": "Part of a network of reactions for the thermal atomic layer deposition of Ru on itself. The slab was cut from the crystal at rev-vdW-DF2's lattice (a = 2.711, c = 4.276 Å), and is 6.4 Å thick, with its lowest 50% of atoms held. In rev-vdW-DF2's tests of this slab with Cl, CO and an adatom, a finer k-mesh than the energies' moved an energy of adsorption by up to 0.01 eV (0.5%), a wider cell (where the site was the same) by 0.01 eV (0.6%), and more held layers by 0.07 eV (3.3%), where the percentages are of those energies' mean size.", "method": "Plane-wave PAW DFT. rev-vdW-DF2 made the structures and vibrations, from starts that learned potentials proposed, and r²SCAN+rVV10, optB88-vdW and RPBE are single points on those structures. optB88-vdW is close kin to rev-vdW-DF2, so their agreement shows little, and RPBE has no dispersion, so it binds large fragments too weakly. A star marks what is adsorbed. Each fragment is alone in its cell on a clean face, where a film that grows is crowded and rough. Energies are electronic, with no zero-point energy unless they say so. The slab is Ru64, with its lowest 32 atoms held, in a cell of 1.02 nm² by 25 Å, with a dipole correction. Its k-mesh is 2×2 shifted for structures and 3×3 shifted for energies, which are extrapolated from a Gaussian smearing of 0.2 eV. Each energy had a search for lower electronic states. rev-vdW-DF2's also tested for a magnet, and the other methods have spin only where it found one. Free molecules and solids were relaxed in rev-vdW-DF2 too, in cells and meshes of their own, and each method has one cutoff for them and the slab. Atoms count as bonded within 1.22 times the sum of their covalent radii plus 0.1 Å, and hollows of different stacking aren't told apart. Wavenumbers are with the slab held still, so by the reduced mass the stretch of a bond to one of its atoms is too low, by up to about half where that atom is much the lighter.", "search": "The learned potential PET-MAD relaxed 112 starts, which were made by docking it at random sites. It then tried 96 changes to the lowest. Another learned potential relaxed 144 more starts. DFT relaxed 5 of the proposed structures.", "known_errors": ["Against 9 binding energies of H, O and small molecules on Ru, Rh and Ir, derived from measurements, the mean absolute error was 0.33 eV (29% of the mean size) in rev-vdW-DF2, 0.49 (43%) in r²SCAN+rVV10, 0.33 (29%) in optB88-vdW and 0.29 (25%) in RPBE. In rev-vdW-DF2, all of them were too strong. RPBE's error is mostly that of NH₃ and two alkanes, which it binds too weakly or not at all. In rev-vdW-DF2, 7 differences between them of over 0.2 eV (0.61 on average) were 25% off, and 100% had the right sign. So rev-vdW-DF2 missed our pass mark (0.2 eV and 25%, with differences under 50% off and 85% right in sign). Trends between faces are barely tested. No measured case had a halogen, a precursor or a large ligand, or was on Mo or a compound.", "A random 75 early fragments were searched again, about three times as hard and from another seed. In rev-vdW-DF2 that found a state over 0.1 eV lower (3% of a mean formation energy) in 6 of them, by at most 0.8 eV. The larger ones among them had had about 50 to 65 starts on PET-MAD, where later ones have 112."], "first_starts_that_became_something_else_on_PET-MAD": {"CF2* + 2 F*": 1}, "adsorption_energy_eV": {"reaction": "CF4(g) → CF4*", "rev-vdW-DF2": -0.15, "r²SCAN+rVV10": -0.23, "optB88-vdW": -0.21, "RPBE": 0.08, "range": "0.31 eV, 185% of their mean size (0.08 eV without RPBE)", "signs": "differ, but only by RPBE's"}, "formation_energy_eV": {"reaction": "4 HF(g) + CH4(g) → CF4* + 4 H2(g)", "rev-vdW-DF2": 2.37, "r²SCAN+rVV10": 2.3, "optB88-vdW": 2.25, "RPBE": 3.05, "range": "0.80 eV, 32% of their mean size (0.12 eV without RPBE)", "signs": "agree"}, "desorption": {"about": "Whole, by detailed balance with an ideal gas, assuming that every collision sticks with no barrier, on 15 sites a nm². It may react sooner. The adsorbate's atoms vibrate harmonically on a rigid slab, with imaginary modes and those under 50 cm⁻¹ raised to that, which understates the entropy of what is loosely bound.", "°C": [200, 300, 400], "rev-vdW-DF2_zero_point_change_on_adsorbing_eV": 0.02, "free_energy_of_adsorption_at_10_Pa_eV": {"rev-vdW-DF2": [0.9, 1.1, 1.3], "r²SCAN+rVV10": [0.82, 1.02, 1.22], "optB88-vdW": [0.83, 1.03, 1.23]}, "log10_rate_constant_per_s": {"rev-vdW-DF2": [13.5, 13.6, 13.6], "r²SCAN+rVV10": [12.6, 12.8, 13.0], "optB88-vdW": [12.8, 13.0, 13.1], "range": [0.9, 0.8, 0.6]}, "unbound_at_this_structure_or_too_weakly_bound_for_a_rate_in": ["RPBE"]}, "in_rev-vdW-DF2": {"bonded": "no bond to the slab", "bonds_to_the_slab_Å": "none, and the nearest contact is 3.54 Å", "own_bonds_Å": {"F1–C2": 1.34, "C2–F3": 1.34, "C2–F4": 1.33, "C2–F5": 1.34}, "bader_charge_e": -0.05, "bader_charges_e": {"F1": -0.63, "C2": 2.46, "F3": -0.63, "F4": -0.61, "F5": -0.63}, "work_function_eV": {"clean": 5.3, "with_it": 5.21}, "largest_move_of_a_slab_atom_Å": 0.0, "wavenumbers_cm-1": "10 13 14 31 33 35 411 411 595 596 596 863 1167 1167 1189", "structure_Å": "F1 0.00 0.00 3.53; C2 -0.03 -1.26 3.99; F3 1.05 -1.91 3.54; F4 -0.02 -1.25 5.32; F5 -1.13 -1.87 3.55"}, "run_times": ["a search for a fragment's poses with the learned potential PET-MAD (69 atoms): 561 s on 16 vCPUs (AMD EPYC).", "relaxations with a learned potential, and not DFT (69 atoms): 6 s on one shared H100.", "rev-vdW-DF2 relaxation of a slab, 6 runs (64 to 69 atoms): 29 to 501 s each on 16 vCPUs (AMD EPYC, Intel Xeon).", "rev-vdW-DF2 single point on a slab, with a search for lower electronic states, 3 runs (64 to 69 atoms): 18 to 353 s each on 16 vCPUs (AMD EPYC).", "r²SCAN+rVV10 single point on a slab, with a search for lower electronic states, 2 runs (64 to 69 atoms): 115 to 202 s each on 16 vCPUs (AMD EPYC).", "optB88-vdW single point on a slab, with a search for lower electronic states, 2 runs (64 to 69 atoms): 35 to 79 s each on 16 vCPUs (AMD EPYC).", "RPBE single point on a slab, with a search for lower electronic states, 2 runs (64 to 69 atoms): 31 to 51 s each on 16 vCPUs (AMD EPYC).", "rev-vdW-DF2 force constants of an adsorbate by finite differences in the DFT code (69 atoms): 604 s on 16 vCPUs (AMD EPYC)."]}